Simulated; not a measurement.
{"formula": "Dy2O3", "space_group": "R-3c", "property": "orbital make-up of the electronic states", "method": {"name": "r²SCAN, with Löwdin's projections of the states", "program": "our DFT code", "known_error": "In our tests on 61 crystals, our DFT code and VASP agreed within 0.05 eV on a centre and 1 point on a share nine times in ten, but another choice of orbitals often changes a share by 10 to 60% of itself, and typically moves a centre by 0.1 eV, or by 0.3 for an early metal's d and 0.7 for a metal's p."}, "notes": ["Our DFT code projects the states on free atoms' orbitals, made orthogonal by Löwdin's method, and our own script averages over energy, so counts and shares are approximate.", "A shell's centre is the mean energy of the middle 80% of its filled states, over all its element's atoms, and its marks are the means around their 10% and 90% points. Its count includes its share of the bonds, so a formally empty shell has one too.", "What a shell has below the lowest energy that is counted, as in the 2s bands of N, O and F, is left out, so its count can be short.", "Energies are from the valence-band top, and states are counted down to −12 eV. A shell may have gaps between its marks, so its centre is a mean and needn't be a level. Weight in a distant band can pull a mark far out, and the centre too.", "The shares of the highest filled and the lowest empty state are means over any states that are degenerate with them. Those within 0.3 eV can differ, since a flatter band nearby can outweigh that state.", "The d shell of Dy is wide enough to take in part of the neighbours' states, so its weight in the filled states can be too high.", "The remaining notes are on the crystal's structure and ground state.", "Dy is calculated as trivalent, with its 4f electrons held in the core, so their moment and levels are left out. Its PAW file is pslibrary's, regenerated with an added f projector that was set by agreement with VASP.", "The gap in r²SCAN is usually too narrow, but the 4f levels that are left out, above all Pr's and Tb's, can really lie inside a wide gap, and make the real one narrower still."], "caution": "Some of these results are doubtful; see the notes after them.", "structure": {"cell": {"a": 5.78, "c": 15.031}, "sites": [["Dy", "12c", 0, 0, 0.1415], ["O", "18e", 0.2919, 0, 0.25]], "relaxed_in": "r²SCAN", "starting_structure": "a calculated one from the Open Quantum Materials Database"}, "values": {"filled_shells": {"Dy 5d": {"electrons_per_atom": 1.2, "centre_eV": -1.95, "lower_mark_eV": -2.8, "upper_mark_eV": -0.8}, "O 2p": {"electrons_per_atom": 4.9, "centre_eV": -1.31, "lower_mark_eV": -2.6, "upper_mark_eV": -0.2}}, "shares_within_0.3_eV_of_the_valence_band_top_percent": {"O 2p": 94, "Dy 5d": 3, "the rest": 3}, "shares_within_0.3_eV_of_the_conduction_band_bottom_percent": {"Dy 5d": 26, "O 2p": 4, "the rest": 70}, "shares_of_the_highest_filled_state_percent": {"O 2p": 96, "Dy 5d": 1, "the rest": 4}, "shares_of_the_lowest_empty_state_percent": {"Dy 5d": 20, "O 2p": 1, "the rest": 79}}, "ground_state": {"method": "r²SCAN", "program": "our DFT code", "energy_above_hull_meV_per_atom": 50, "magnetic_order_without_4f_moments": "none"}, "notes_on_the_results": {"notes": ["The rest of the states lies in shells that aren't named, such as most elements' outer s, or in no orbital, as between the atoms. At the conduction-band bottom it is so large that the named shells are a poor description. Most metals' empty p shells aren't projected on, so their neighbours' counts and shares take in part of that weight.", "The remaining notes are on the crystal's structure and ground state.", "The crystal lies 50 meV per atom above another structure of this formula, one from the Materials Project in space group Ia-3."]}, "run_times": {"this_property": ["Our DFT code, r²SCAN single point with density of states (10 atoms, 6×6×6 k-mesh, 12×12×12 k-mesh for the density of states): 11 s on 16 vCPUs (AMD EPYC)."]}}